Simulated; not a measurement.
{"fragment": "AlCl3", "formula": "AlCl3", "covered_by": "F*, 14 in the cell, or 13.0 a nm²", "face": "RuAl(100)", "about": "Part of a network of reactions for the thermal atomic layer deposition of RuAl on itself. The slab was cut from the crystal at rev-vdW-DF2's lattice (a = 2.993 Å), and is 8.8 Å thick, with its lowest 57% of atoms held and Al outermost. In rev-vdW-DF2 it had the lowest surface energy of 8 endings of 5 low-index faces that aren't polar, each in its smallest cell, at chemical potentials midway between those of the film's equilibria with its two neighbouring solids. In rev-vdW-DF2's tests of this slab with Cl, CO and an adatom, a finer k-mesh than the energies' moved an energy of adsorption by up to 0.02 eV (0.9%), a wider cell (where the site was the same) by 0.02 eV (0.9%), and more held layers by 0.02 eV (1.2%), where the percentages are of those energies' mean size.", "method": "Plane-wave PAW DFT in our DFT code. rev-vdW-DF2 made the structures and vibrations, from starts that learned potentials proposed, and r²SCAN+rVV10, optB88-vdW and RPBE are single points on those structures. optB88-vdW is close kin to rev-vdW-DF2, so their agreement shows little. RPBE has no dispersion, so it binds large fragments too weakly, to the slab and to each other. A star marks what is adsorbed. Energies are electronic, with no zero-point energy unless they say so. PET-MAD ran with D3 dispersion. The slab is Al48Ru36, with its lowest 48 atoms held, in a cell of 1.07 nm² by 27.5 Å, with a dipole correction. Its k-mesh is 2×2 shifted for structures and 3×3 for energies, which are extrapolated from a Gaussian smearing of 0.2 eV. Each energy had a search for lower electronic states. rev-vdW-DF2's also tested for a magnet, and the other methods have spin only where it found one. In a bond or a structure the slab's atoms are marked (s) and the layer's (l), and z is from the slab's highest atom under the layer alone. Atoms count as bonded within 1.22 times the sum of their covalent radii plus 0.1 Å, and hollows of different stacking aren't told apart. Wavenumbers are with the slab held still, so by the reduced mass the stretch of a bond to one of its atoms is too low, by up to about half where that atom is much the lighter. The layer is held still too, so the stretch of a heavy atom's bond to one of its light atoms can be several times too low. The layer's copies are spectators, and whatever the equation names is added to them. Every structure has that same count, which stay whole on the slab but are arranged anew, and its energy is taken against the layer alone, as its own search arranged it, which needn't be the lowest way. What is added can squeeze the spectators into the rest of a small cell, which can cost more than on a wide face at this coverage. Only a metal atom that is added, bare or in a complex, may bond to spectators, and not if one of its ligands is their like. Any other bond to one counts as another species, and so as another step. Whether such a layer would form, or last at a process's temperature, isn't tested here.", "the_layer_alone_in_rev-vdW-DF2": {"copies_by_their_bonds": {"F to 2 Al": 10, "F to 1 Al": 4}, "it_rebuilds_the_face": "It moves atoms of the slab by up to about 1.0 Å."}, "known_errors": ["Against 9 binding energies of H, O and small molecules on Ru, Rh and Ir, derived from measurements, the mean absolute error was 0.33 eV (29% of the mean size) in rev-vdW-DF2, 0.49 (43%) in r²SCAN+rVV10, 0.33 (29%) in optB88-vdW and 0.29 (25%) in RPBE. In rev-vdW-DF2, all of them were too strong. RPBE's error is mostly that of NH₃ and two alkanes, which it binds too weakly or not at all. In rev-vdW-DF2, 7 differences between them of over 0.2 eV (0.61 on average) were 25% off, and 100% had the right sign. So rev-vdW-DF2 missed our pass mark (0.2 eV and 25%, with differences under 50% off and 85% right in sign). Trends between faces are barely tested. No measured case had a halogen, a precursor or a large ligand, or was on Mo or a compound.", "In all 26 whole reactions that were checked against tabulated enthalpies (of metal halides, carbonyls and RuO₄), all four methods put the way from the gaseous precursor to the film too far uphill, by a mean 1.6 to 1.9 eV a molecule (47% to 57% of the mean size). Their spread doesn't show this error, and how it's shared among the steps is unknown.", "That check is of clean faces. Among spectators only two values were checked, water's binding among O on Ru and CO's barrier to burning among O on Rh (with 0.44 of a layer, against the measured 0.5), and the mean absolute error was 0.18 eV (20% of the mean size) in rev-vdW-DF2, 0.33 (37%) in r²SCAN+rVV10, 0.18 (21%) in optB88-vdW and 0.27 (30%) in RPBE. These are too few for a pass.", "A lower arrangement may exist. A fragment that is no step's reactant has seldom had such a start.", "Of 161 random states and tops on covered faces, a search twice as long from another seed found one lower by over 0.1 eV for 29 (18%), by 1.12 eV at most, and only a higher one for 25. It found one for 1 of the 2 that had none.", "In 14 random cases with no spin in the narrower cells, VASP's r²SCAN+rVV10 gave the saddles' heights over their two ends within 0.008 eV of this program's on average (1.0% of their mean size), and 0.04 eV at worst."], "search": "The learned potential PET-MAD relaxed 112 starts, and then 240 changes to the lowest. The starts brought the free molecule down onto the layer or into a hole in it, or took its poses from the clean face, so a lower form may lie behind a barrier. Some were set aside, as a spectator rose out of contact with the slab (1 start); it broke up (1 start). Another learned potential relaxed the lowest again. DFT relaxed 6 of the proposed structures.", "reaction": "AlCl3(g) → AlCl3*", "its_energy_eV": {"covered": {"rev-vdW-DF2": -1.48, "r²SCAN+rVV10": -1.76, "optB88-vdW": -1.62, "RPBE": -0.23, "range": "1.53 eV, 120% of their mean size (0.28 eV without RPBE)", "signs": "agree"}, "clean": {"rev-vdW-DF2": -2.54, "r²SCAN+rVV10": -2.66, "optB88-vdW": -2.57, "RPBE": -1.67}}, "rise_from_the_clean_face_eV": {"rev-vdW-DF2": 1.06, "r²SCAN+rVV10": 0.9, "optB88-vdW": 0.95, "RPBE": 1.44, "range": "0.54 eV, 50% of their mean size (0.16 eV without RPBE)", "signs": "agree"}, "entrance": "PET-MAD pressed the molecule through the layer onto the slab and lifted it off in several ways, and DFT relaxed only the highest point of the lowest one or two, with the height of its centre held and springs that keep its bonds from stretching far, which can raise it. A point whose layer then moved by over 0.8 Å is passed over, so the easiest way in may be lower. It lay 3.9 Å from the slab, and at -0.44 eV against the free molecule in rev-vdW-DF2. So no clear barrier over the gas was seen, but the potential may hide one further in. In rev-vdW-DF2 it takes 0.8 eV/Å to hold it there, so it's on a steep slope, and the top lies elsewhere. The layer moved by up to 0.4 Å in that relaxation, so a point further in may lie higher.", "in_rev-vdW-DF2": {"bonded": "Cl to 1 Al; Al to a spectator's F", "bonded_on_the_clean_face": "Al to 4 Al and 1 Ru; Cl to 1 Al (×3)", "bonds_to_the_slab_Å": {"Cl4–Al(s)": [2.38]}, "own_bonds_Å": {"Al1–Cl2": 2.08, "Al1–Cl3": 2.08, "Al1–Cl4": 2.27}, "bader_charge_e": 0.05, "bader_charges_e": {"Al1": 2.43, "Cl2": -0.78, "Cl3": -0.78, "Cl4": -0.83}, "work_function_eV": {"the_layer_alone": 6.66, "with_it": 6.21}, "to_the_nearest_spectators_Å": ["Al1–F(l) 1.80", "Cl4–F(l) 3.22", "Cl4–F(l) 3.22"], "structure_Å": "Al1 0.00 0.00 2.47; Cl2 -1.27 -1.33 3.45; Cl3 0.74 1.69 3.44; Cl4 1.72 -1.14 1.51; Al(s) 1.75 -1.16 -0.87; F(l) -0.78 0.52 0.94; F(l) 4.83 -1.59 0.80; F(l) 3.33 -3.84 0.80"}, "notes": ["AlCl3* is bound differently on the clean face (Al to 4 Al and 1 Ru; Cl to 1 Al (×3)), so the two faces' values are of unlike states."], "notes_on_the_results": {"doubts": ["AlCl3*, with the layer, moves an atom of the slab by about 0.95 Å, so it doesn't simply lie on the face as that was cut."]}, "run_times": ["a search for a fragment's layers with the learned potential PET-MAD (109 atoms): 2,915 s on 16 vCPUs (AMD EPYC).", "anneals by molecular dynamics, and relaxations with a learned potential, and not DFT (98 atoms): 119 s on one shared H100.", "relaxations with a learned potential, and not DFT, 2 runs (98 to 102 atoms): 1 to 2 s each on one shared H100.", "rev-vdW-DF2 relaxation of a slab in our DFT code, 11 runs (98 to 102 atoms): 70 to 249 s each on 16 vCPUs (AMD EPYC, Intel Xeon).", "rev-vdW-DF2 single point on a slab in our DFT code, with a search for lower electronic states, 5 runs (98 to 102 atoms): 65 to 391 s each on 16 vCPUs (AMD EPYC, Intel Xeon).", "a search for a fragment's poses with the learned potential PET-MAD (88 atoms): 437 s on 16 vCPUs (AMD EPYC).", "a search for a fragment's poses among spectators with the learned potential PET-MAD (102 atoms): 1,606 s on 16 vCPUs (AMD EPYC).", "r²SCAN+rVV10 single point on a slab in our DFT code, with a search for lower electronic states, 3 runs (98 to 102 atoms): 108 to 305 s each on 16 vCPUs (AMD EPYC, Intel Xeon).", "optB88-vdW single point on a slab in our DFT code, with a search for lower electronic states, 3 runs (98 to 102 atoms): 55 to 147 s each on 16 vCPUs (AMD EPYC, Intel Xeon).", "RPBE single point on a slab in our DFT code, with a search for lower electronic states, 3 runs (98 to 102 atoms): 24 to 89 s each on 16 vCPUs (AMD EPYC, Intel Xeon).", "rev-vdW-DF2 force constants of an adsorbate by finite differences in our DFT code (102 atoms): 410 s on 16 vCPUs (AMD EPYC).", "rev-vdW-DF2 relaxation with a molecule's height held in our DFT code, with the learned potential PET-MAD choosing the steps (102 atoms): 70 s on 16 vCPUs (AMD EPYC)."]}